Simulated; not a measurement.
{"formula": "MgCdSe2", "space_group": "Pmc2_1", "property": "Pockels effect", "method": {"name": "r²SCAN perturbation theory for χ⁽²⁾, the Raman tensors and the Born charges, and r²SCAN+rVV10 finite displacements for the vibrations at Γ, in a clamped cell at 0 K and at low optical frequency", "program": "The DFT code, with our own scripts for combining those by Veithen, Gonze and Ghosez's formula", "known_error": "In our tests on ten bulk crystals with gaps over 1.5 eV in r²SCAN, a main entry was typically 16% from the measured one and 0.6 to 1.3 times it, but three or four times off against films of AlN and GaN, and other entries were rougher."}, "notes": ["r is in Voigt's notation, with x, y and z along a, b and c. Symmetry gives the entries that aren't listed, and all change sign in the inverted crystal.", "Each largest value is over all polarisations of the light and directions of the field. The field's sense, which isn't given, is the one that makes r positive, and its parts' signs follow that.", "A field E changes the refractive index n by −n³rE/2.", "The remaining notes are on the crystal's structure and ground state.", "The gap in r²SCAN+rVV10 is typically 20 to 30% too narrow, by our tests."], "structure": {"cell": {"a": 4.265, "b": 7.364, "c": 6.928}, "sites": [["Mg", "2a", 0, 0.1665, 0], ["Cd", "2b", 0.5, 0.3317, 0.4983], ["Se", "2a", 0, 0.1594, 0.6297], ["Se", "2b", 0.5, 0.3269, 0.1157]], "relaxed_in": "r²SCAN+rVV10", "starting_structure": "a calculated one from the Alexandria database"}, "values": {"largest_r_pm_per_V": 2.0, "largest_n3r_pm_per_V": 23.5, "largest_n3r_over_the_permittivity_along_the_field_pm_per_V": 2.84, "of_the_largest_r": {"light_polarised": "along c", "field": "along c", "electrons_part_pm_per_V": 1.77, "ions_part_pm_per_V": 0.23, "clamped_permittivity_along_the_field": 8.27, "vibrations_that_give_most": [{"frequency_cm-1": 80, "part_pm_per_V": 0.67, "kinetic_energy": "53% on Se, 30% on Cd and 17% on Mg"}, {"frequency_cm-1": 181, "part_pm_per_V": -0.16, "kinetic_energy": "76% on Se and 22% on Cd"}, {"frequency_cm-1": 158, "part_pm_per_V": -0.14, "kinetic_energy": "50% on Se and 47% on Cd"}]}, "r_pm_per_V": {"r33": 2.0, "r23": -1.13, "r51": -1.09, "r42": -0.97, "r13": -0.94}, "electrons_parts_pm_per_V": {"r33": 1.77, "r23": -0.92, "r51": -0.82, "r42": -0.9, "r13": -0.83}, "ions_parts_pm_per_V": {"r33": 0.23, "r23": -0.21, "r51": -0.27, "r42": -0.07, "r13": -0.11}, "refractive_indices_for_light_polarised": {"along a": 2.262, "along b": 2.253, "along c": 2.273}}, "ground_state": {"method": "r²SCAN+rVV10", "program": "dft", "energy_above_hull_meV_per_atom": 12, "magnetic_order": "none"}, "notes_on_the_results": {"notes": ["The electrons' response keeps r²SCAN's own gap, which is about 2.2 eV on its k-mesh, though a mesh can miss the band edges. The cell is clamped, as above its acoustic resonances, so the part that a piezoelectric strain adds is left out.", "The product n³r is largest for about the same light and field as r.", "The ratio of n³r to the clamped permittivity along the field is largest for about the same light and field as r."]}, "run_times": {"this_property": ["r²SCAN DFPT Raman tensors and χ⁽²⁾ with their ground state (8 atoms, 72 k-points, 270-point k-mesh for the density and further k-points of its own for the field's response): 5.0 min on 16 vCPUs (Intel Xeon).", "r²SCAN+rVV10 finite-difference Γ-point phonons with their ground state (8 atoms, 72 k-points): 50 s on 16 vCPUs (AMD EPYC).", "r²SCAN DFPT permittivity and Born charges with their ground state (8 atoms, 72 k-points, 200-point k-mesh for the density and further k-points of its own for the field's response): 36 s on 16 vCPUs (AMD EPYC).", "Together these used 1.7 vCPU-hours."]}}